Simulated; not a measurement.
{"step": "CCHCHCCHC* → CHCCHCHC* + C*", "covered_by": "O*, 6 in the cell, or 6.0 a nm²", "face": "Rh(111)", "about": "Part of a network of reactions for the thermal atomic layer deposition of Rh on itself. The slab was cut from the crystal at rev-vdW-DF2's lattice (a = 3.811 Å), and is 6.6 Å thick, with its lowest 50% of atoms held. In rev-vdW-DF2's tests of this slab with Cl, CO and an adatom, a finer k-mesh than the energies' moved an energy of adsorption by up to 0.01 eV (0.6%), a wider cell (where the site was the same) by 0.04 eV (2.1%), and more held layers by 0.06 eV (3.0%), where the percentages are of those energies' mean size. The clean slab has no moment in rev-vdW-DF2, but r²SCAN+rVV10 has a magnetic state that is 3 meV an atom lower, which isn't used.", "method": "Plane-wave PAW DFT in our DFT code. rev-vdW-DF2 made the structures and vibrations, from starts that learned potentials proposed, and r²SCAN+rVV10, optB88-vdW and RPBE are single points on those structures. optB88-vdW is close kin to rev-vdW-DF2, so their agreement shows little. RPBE has no dispersion, so it binds large fragments too weakly, to the slab and to each other. A star marks what is adsorbed. Energies are electronic, with no zero-point energy unless they say so. PET-MAD ran with D3 dispersion. The slab is Rh64, with its lowest 32 atoms held, in a cell of 1.01 nm² by 25 Å, with a dipole correction. Its k-mesh is 2×2 shifted for structures and 3×3 shifted for energies, which are extrapolated from a Gaussian smearing of 0.2 eV. Each energy had a search for lower electronic states. rev-vdW-DF2's also tested for a magnet, and the other methods have spin only where it found one. In a bond or a structure the slab's atoms are marked (s) and the layer's (l), and z is from the slab's highest atom under the layer alone. Atoms count as bonded within 1.22 times the sum of their covalent radii plus 0.1 Å, and hollows of different stacking aren't told apart. Wavenumbers are with the slab held still, so by the reduced mass the stretch of a bond to one of its atoms is too low, by up to about half where that atom is much the lighter. The layer is held still too, so the stretch of a heavy atom's bond to one of its light atoms can be several times too low. The layer's copies are spectators, and whatever the equation names is added to them. Every structure has that same count, which stay whole on the slab but are arranged anew, and its energy is taken against the layer alone, as its own search arranged it, which needn't be the lowest way. What is added can squeeze the spectators into the rest of a small cell, which can cost more than on a wide face at this coverage. Only a metal atom that is added, bare or in a complex, may bond to spectators, and not if one of its ligands is their like. Any other bond to one counts as another species, and so as another step. Whether such a layer would form, or last at a process's temperature, isn't tested here. Each reactant and product is at its lowest found, in a cell of its own with the whole layer.", "the_layer_alone_in_rev-vdW-DF2": {"copies_by_their_bonds": {"O to 3 Rh": 6}}, "search": "The learned potential PET-MAD began 18 scans and 40 guesses with the bonds half made, tried tops in 64 further arrangements of the spectators, and refined the lowest. DFT tried 3 of its lowest paths, and a lower one may exist. Moves between sites, of the spectators too, are taken to be faster than the step.", "known_errors": ["Against 15 barriers of small molecules on Ru, Rh, Ir and NiAl, derived from measurements (three are those of functionals that match molecular beams, one of them RPBE), the mean absolute error was 0.41 eV (46% of the mean size) in rev-vdW-DF2, 0.50 (55%) in r²SCAN+rVV10, 0.35 (39%) in optB88-vdW and 0.16 (18%) in RPBE. On average rev-vdW-DF2 put the 7 from the gas 0.56 eV (77%) too low, the 5 splittings on the surface 0.29 eV (31%) too low and the 3 recombinations 0.28 eV (22%) too high. In rev-vdW-DF2, 29 differences between them of over 0.2 eV (0.87 on average) were 58% off, and 86% had the right sign. So rev-vdW-DF2 missed our pass mark (0.2 eV and 25%, with differences under 50% off and 85% right in sign). RPBE met it. Trends between faces are barely tested. No measured case had a halogen, a precursor or a large ligand, or was on Mo or a silicide.", "That check is of clean faces. Among spectators only two values were checked, water's binding among O on Ru and CO's barrier to burning among O on Rh (with 0.44 of a layer, against the measured 0.5), and the mean absolute error was 0.18 eV (20% of the mean size) in rev-vdW-DF2, 0.33 (37%) in r²SCAN+rVV10, 0.18 (21%) in optB88-vdW and 0.27 (30%) in RPBE. These are too few for a pass.", "A lower arrangement may exist. A fragment that is no step's reactant has seldom had such a start.", "Of 161 random states and tops on covered faces, a search twice as long from another seed found one lower by over 0.1 eV for 29 (18%), by 1.12 eV at most, and only a higher one for 25. It found one for 1 of the 2 that had none.", "In 14 random cases with no spin in the narrower cells, VASP's r²SCAN+rVV10 gave the saddles' heights over their two ends within 0.008 eV of this program's on average (1.0% of their mean size), and 0.04 eV at worst."], "outcome": "The top is a saddle that was converged on DFT's forces, with a negative curvature along its mode. DFT relaxations from its two sides gave the structures before and after it. Those could stop at 0.05 eV/Å, so either may be a shelf and no true minimum.", "top_above_the_reactants_eV": {"covered": {"rev-vdW-DF2": 1.43, "r²SCAN+rVV10": 1.4, "optB88-vdW": 1.44, "RPBE": 1.54, "range": "0.14 eV, 10% of their mean size (0.04 eV without RPBE)"}, "clean": {"rev-vdW-DF2": 1.34, "r²SCAN+rVV10": 1.43, "optB88-vdW": 1.23, "RPBE": 1.16}}, "top_above_the_products_eV": {"covered": {"rev-vdW-DF2": 1.0, "r²SCAN+rVV10": 1.16, "optB88-vdW": 0.97, "RPBE": 0.94, "range": "0.22 eV, 22% of their mean size (0.19 eV without RPBE)"}, "clean": {"rev-vdW-DF2": 1.1, "r²SCAN+rVV10": 1.2, "optB88-vdW": 1.07, "RPBE": 1.08}}, "reaction_energy_eV": {"covered": {"rev-vdW-DF2": 0.42, "r²SCAN+rVV10": 0.24, "optB88-vdW": 0.47, "RPBE": 0.6, "range": "0.36 eV, 83% of their mean size (0.23 eV without RPBE)", "signs": "agree"}, "clean": {"rev-vdW-DF2": 0.24, "r²SCAN+rVV10": 0.23, "optB88-vdW": 0.16, "RPBE": 0.08}}, "rise_of_the_top_from_the_clean_face_eV": {"rev-vdW-DF2": 1.24, "r²SCAN+rVV10": 1.23, "optB88-vdW": 1.26, "RPBE": 1.42, "range": "0.19 eV, 15% of their mean size (0.03 eV without RPBE)", "signs": "agree"}, "rates": {"about": "By transition-state theory, at kT/h over the highest in free energy of the top and the two sides, with no tunnelling, diffusion or count of equivalent paths. Where two fragments meet, a constant is per site, and is to be multiplied by both coverages. The adsorbate's atoms vibrate harmonically on a rigid slab, with imaginary modes and those under 50 cm⁻¹ raised to that, which understates the entropy of what is loosely bound. They leave out the layer's own vibrations and the entropy of its arrangements.", "°C": [200, 300, 400], "forward": {"rev-vdW-DF2_zero_point_change_to_the_top_eV": -0.07, "rev-vdW-DF2_prefactor_over_the_top_at_300_°C_per_s": "6.1e+12", "log10_rate_constant_per_s": {"rev-vdW-DF2": [-1.8, 0.8, 2.6], "r²SCAN+rVV10": [-1.5, 1.0, 2.8], "optB88-vdW": [-1.9, 0.7, 2.6], "RPBE": [-3.0, -0.2, 1.8], "range": [1.5, 1.2, 1.0], "range_without_RPBE": [0.4, 0.3, 0.2]}}, "backward": {"rev-vdW-DF2_zero_point_change_to_the_top_eV": -0.01, "rev-vdW-DF2_prefactor_over_the_top_at_300_°C_per_s": "6.8e+12", "log10_rate_constant_per_s": {"rev-vdW-DF2": [2.2, 4.1, 5.4], "r²SCAN+rVV10": [0.5, 2.7, 4.2], "optB88-vdW": [2.5, 4.3, 5.6], "RPBE": [2.9, 4.6, 5.9], "range": [2.4, 1.9, 1.7], "range_without_RPBE": [2.0, 1.6, 1.4]}}}, "in_rev-vdW-DF2": {"apart": {"CCHCHCCHC*": "C to 3 Rh (×2); C to 1 Rh (×2)", "C*": "C to 3 Rh", "CHCCHCHC*": "C to 3 Rh; C to 2 Rh (×2)"}, "along_the_path": {"before": {"eV_against_the_top_on_the_structures_mesh": -1.36, "parting_C1–C2_Å": 1.43, "bonded": "C to 3 Rh (×2); C to 1 Rh (×2)"}, "top": {"eV_against_the_top_on_the_structures_mesh": 0.0, "parting_C1–C2_Å": 2.27, "bonded": "C to 3 Rh (×2); C to 1 Rh (×2)"}, "after": {"eV_against_the_top_on_the_structures_mesh": -0.37, "parting_C1–C2_Å": 2.83, "bonded": "C to 3 Rh (×2); C to 2 Rh (×2)"}}, "at_the_top": {"bonds_to_the_slab_Å": {"C1–Rh(s)": [1.85, 1.91, 1.97], "C2–Rh(s)": [2.03], "C4–Rh(s)": [2.07], "C9–Rh(s)": [1.95, 2.0, 2.0]}, "own_bonds_Å": {"C2–H3": 1.09, "C2–C4": 1.34, "C4–C5": 1.43, "C5–H6": 1.09, "C5–C7": 1.36, "C7–H8": 1.09, "C7–C9": 1.43}, "bader_charge_e": -0.56, "bader_charges_e": {"C1": -0.33, "C2": -0.14, "H3": 0.11, "C4": -0.12, "C5": 0.03, "H6": 0.07, "C7": 0.02, "H8": 0.09, "C9": -0.28}, "work_function_eV": {"the_layer_alone": 6.18, "with_it": 5.27}, "wavenumbers_cm-1": "162i 118 201 263 370 399 415 440 503 513 544 556 597 695 745 751 899 980 1024 1101 1140 1326 1461 1493 3061 3068 3106", "to_the_nearest_spectators_Å": ["C9–O(l) 3.07", "C9–O(l) 3.14", "C1–O(l) 3.19"], "structure_Å": "C1 0.00 0.00 0.93; C2 -1.45 -1.49 1.85; H3 -1.98 -0.93 2.62; C4 -0.76 -2.64 1.93; C5 -0.55 -3.57 3.01; H6 -0.78 -3.29 4.04; C7 -0.11 -4.80 2.62; H8 0.06 -5.65 3.28; C9 0.04 -4.89 1.21; Rh(s) 1.34 -0.93 -0.07; Rh(s) -0.02 1.50 -0.15; Rh(s) -1.41 -0.92 -0.10; Rh(s) -0.10 -3.25 0.07; Rh(s) -1.32 -5.63 -0.06; Rh(s) 1.37 -5.53 -0.07; O(l) 2.77 -6.27 1.19; O(l) -2.68 -6.47 1.19; O(l) 2.65 -1.76 1.18"}}, "run_times": ["a search for a fragment's layers with the learned potential PET-MAD (84 atoms): 712 s on 16 vCPUs (AMD EPYC).", "anneals by molecular dynamics, and relaxations with a learned potential, and not DFT (70 atoms): 103 s on one shared H100.", "relaxations with a learned potential, and not DFT (70 atoms): 1 s on one shared H100.", "rev-vdW-DF2 relaxation of a slab in our DFT code, 5 runs (70 atoms): 34 to 69 s each on 16 vCPUs (AMD EPYC).", "rev-vdW-DF2 single point on a slab in our DFT code, with a search for lower electronic states, 4 runs (70 to 79 atoms): 23 to 414 s each on 16 vCPUs (AMD EPYC).", "a search for a fragment's poses with the learned potential PET-MAD (73 atoms): 544 s on 16 vCPUs (AMD EPYC).", "a search for a step's saddles with the learned potential PET-MAD, 2 runs (73 to 79 atoms): 404 to 1,147 s each on 16 vCPUs (AMD EPYC).", "a search for a fragment's poses among spectators with the learned potential PET-MAD (79 atoms): 385 s on 16 vCPUs (Intel Xeon).", "rev-vdW-DF2 search for a saddle and its ends in our DFT code, with the learned potential PET-MAD choosing the steps (79 atoms): 928 s on 16 vCPUs (AMD EPYC).", "r²SCAN+rVV10 single point on a slab in our DFT code, with a search for lower electronic states, 2 runs (70 to 79 atoms): 111 to 201 s each on 16 vCPUs (AMD EPYC).", "optB88-vdW single point on a slab in our DFT code, with a search for lower electronic states, 2 runs (70 to 79 atoms): 43 to 196 s each on 16 vCPUs (AMD EPYC, Intel Xeon).", "RPBE single point on a slab in our DFT code, with a search for lower electronic states, 2 runs (70 to 79 atoms): 33 to 68 s each on 16 vCPUs (AMD EPYC, Intel Xeon).", "rev-vdW-DF2 force constants of an adsorbate by finite differences in our DFT code, 2 runs (79 atoms): 523 to 1,204 s each on 16 vCPUs (AMD EPYC, Intel Xeon)."]}